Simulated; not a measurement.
{"formula": "MgPdPt2O6", "space_group": "Cmmm", "property": "point defect", "of": {"defect": "interstitial Pt"}, "method": {"name": "HSE06 supercell at one k-point, with the atoms held where r²SCAN left them after a search in PBEsol, and corrected for its size", "program": "VASP 6.6.1, with our DFT code for the band gap and the permittivities, and pydefect 0.10.1 for the correction"}, "notes": ["Charges from +4 to 0 were calculated, in a supercell of 80 atoms whose images lie 9.5 Å apart. There, at one mean-value k-point, away from Γ, VASP relaxed 18 defect structures with PBEsol, and then, with r²SCAN, the best at each charge that the defect held. A relaxation stops, often at its first step in the second functional, once it is predicted to gain under 4 meV more in the first or 8 meV in the second, and that gain is counted. One that runs out of steps may have up to 50 meV left. The size correction (after Kumagai and Oba) uses a static permittivity of 11.5 to 13.6 by axis.", "Where Pt has a partly filled d or f shell, its levels are less sure, since its structures and spins come from semilocal functionals, and a hybrid too can misplace such a shell.", "Each charge's spin was chosen at a k-point that splits degenerate levels, and in PBEsol unless another came close there, so a higher one may be the true one. Only its likeliest places were calculated, so a lower one may have been missed. Only the nearest neighbours are listed, so longer bonds may be left out."], "caution": "Some of these results are doubtful; see the notes after them.", "values": {"host_band_gap_eV": 2.17, "stable_charges": [2, 1, 0], "further_charges_may_be_stable": true, "transition_levels": [{"charges": "+2/+1", "above_valence_band_eV": 1.52, "below_conduction_band_eV": 0.65}, {"charges": "+1/0", "above_valence_band_eV": null, "below_conduction_band_eV": null}]}, "structure": {"cell": {"a": 7.079, "b": 9.92, "c": 3.17}, "sites": [["Mg", "2a", 0, 0, 0], ["Pd", "2b", 0.5, 0, 0], ["Pt", "4f", 0.25, 0.25, 0.5], ["O", "4j", 0, 0.1482, 0.5], ["O", "8p", 0.2125, 0.3723, 0]], "relaxed_in": "r²SCAN", "starting_structure": "a calculated one from the Open Quantum Materials Database"}, "ground_state": {"method": "r²SCAN", "program": "our DFT code", "energy_above_hull_meV_per_atom": 0, "magnetic_order": "none"}, "notes_on_the_results": {"notes": ["VASP then ran HSE06 on four of the defect's structures and on the perfect cell, with the atoms held. Those are the states that were stable in r²SCAN or might become so, with any other spin that lay lowest in PBEsol but that neither of the two could hold, and the hybrid hasn't tested any other charge. The valence-band top is the perfect cell's highest level, moved by r²SCAN's step from its k-point to the true top, and the gap of 2.2 eV is HSE06's by our DFT code. These values leave out spin–orbit coupling, which hardly changes the ground state's gap.", "As the Fermi level rises through the gap, the defect's charge goes from +2 to +1, then 0. (+2/+1) lies 1.52 eV above the valence-band top and 0.65 eV below the conduction-band bottom. (+1/0) isn't settled: at a charge of 0, a further electron may well be held like the one before it, but this method can't show by how much. It isn't known whether the defect can turn negative.", "Counting from the valence-band top, the study from r²SCAN's energies, in the same gap, has (+2/+1) at 1.58 eV; (+1/0) not settled. That study's energy at a charge of +1 isn't plain r²SCAN's, whose self-interaction tends to spread a carrier. The trapped electron's energy is taken from its orbital, as calculated in the same structure without that carrier. Not all of that study's levels are settled.", "At a charge of +2, it has 4 O at 2.01 Å and 1 Mg at 2.39 Å, and one Mg atom has moved 1.2 Å away from it. At a charge of +1, with one unpaired electron and 57% of the atoms' spin on one Pt, it has 4 O at 2.01 to 2.04 Å and 1 Mg at 2.39 Å, and one Mg atom has moved 1.2 Å away from it.", "At a charge of +1, HSE06 leaves a force of 0.8 eV/Å, net of any in the perfect cell, on an atom, so that state might gain up to some tenths of an eV by relaxing. With self-interaction taken out, the study in r²SCAN traps an electron 0.59 eV from the conduction-band bottom, at a charge of +1. Methods can differ by half an eV or more on such a carrier, even on one structure.", "These further numbers aren't settled. By HSE06's own states, at +2, +1 and 0, (+1/0) lies 0.43 eV inside the conduction band.", "The remaining notes are on the crystal's structure and ground state.", "In our tests on compounds of Rh, Ir, Pd, Pt or Au with oxygen or a halogen, so narrow a gap in r²SCAN was typically 45 to 65% narrower than HSE06's, which may itself be too wide."], "on_the_method": {"known_error": "This sort of defect wasn't checked systematically, but donors' levels deeper than 0.1 eV were 0.3 eV from measured ones on average, and anion vacancies' 0.5 eV."}}, "run_times": {"this_property": ["Our DFT code, r²SCAN single point (10 atoms, 105 k-points): 7 s on 4 vCPUs (AMD EPYC).", "Our DFT code, HSE06 single point with band energies (10 atoms, 150 k-points, bands at 5 k-points): 94 s on 16 vCPUs (AMD EPYC).", "Our DFT code, r²SCAN single point with band energies (10 atoms, 150 k-points, bands at 4 k-points): 8 s on 4 vCPUs (AMD EPYC).", "Our DFT code, r²SCAN DFPT Γ-point phonons, permittivity and Born charges with their ground state (10 atoms, 240 k-points, further k-points of its own for the field's response): 43 s on 16 vCPUs (AMD EPYC).", "pydefect, finite-size charge corrections, 26 runs: 2 to 4 s each on 4 vCPUs, summing to 61 s.", "Its runs, timed or not, include those on the perfect crystal, and the semilocal search for the defect's structures."]}}